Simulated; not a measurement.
{"formula": "MgSnSb2", "space_group": "I-42d", "property": "point defect", "of": {"defect": "Mg vacancy"}, "method": {"name": "r²SCAN+rVV10 supercell at one k-point, searched from several starting structures in PBEsol, corrected for its size, and set against HSE06's band edges", "program": "VASP 6.6.1, with our DFT code for the band edges and the permittivity, and pydefect 0.10.1 for the correction", "known_error": "This sort of defect wasn't checked systematically, but donors' levels deeper than 0.1 eV were 0.4 eV from measured ones on average, and anion vacancies' 0.6 eV; formation energies were 0.5 eV off for Schottky and Frenkel pairs, nearly all in halides, and a like calculation of neutral oxygen vacancies was 0.8 eV off."}, "notes": ["Charges from +2 to −2 were calculated, in a supercell of 48 atoms whose images lie 12.2 Å apart. There, at one mean-value k-point, away from Γ, VASP relaxed 23 defect structures with PBEsol, and then, with r²SCAN+rVV10, the best at each charge that the defect held. A relaxation stops, often at its first step in the second functional, once it is predicted to gain under 4 meV more in the first or 8 meV in the second, and that gain is counted. One that runs out of steps may have up to 50 meV left. The size correction (after Kumagai and Oba) uses a static permittivity of 13.3 to 14.1 by axis.", "At a charge of 0 or above, the vacancy's holes can bond the anions around it in many ways. So further starting structures brought those anions together, or moved one towards the empty site. The most promising new structures, if any, were also relaxed in r²SCAN+rVV10, and count where it finds them clearly lower. A still lower one isn't ruled out.", "The remaining notes are on the crystal's structure and ground state.", "Without spin–orbit coupling, a narrow gap in r²SCAN+rVV10 of a compound of Sb, Te, Hg or Tl can be too wide as well as too narrow.", "With spin–orbit coupling a gap in r²SCAN+rVV10 is usually too narrow, so it needn't be nearer the real one than the gap without."], "caution": "Some of these results are doubtful; see the notes after them.", "structure": {"cell": {"a": 6.538, "c": 12.842}, "sites": [["Mg", "4a", 0, 0, 0], ["Sn", "4b", 0, 0, 0.5], ["Sb", "8d", 0.249, 0.25, 0.125]], "relaxed_in": "r²SCAN+rVV10", "starting_structure": "a calculated one, made by putting other elements into a structure from the Materials Project or the Crystallography Open Database and relaxing it with the learned potential PET-OMat"}, "values": {"host_band_gap_eV": 1.02, "stable_charges": [0, -2], "transition_levels": [{"charges": "0/-2", "above_valence_band_eV": 0.34, "below_conduction_band_eV": 0.68}], "formation_energy_with_fermi_level_at_valence_band_top_eV": {"+2": 1.92, "+1": 1.7, "0": 1.66, "-2": 2.34}, "formation_energy_with_fermi_level_in_mid_gap_eV": 1.32, "growth_for_these_energies": {"favours_the_defect": "most", "chemical_potentials_from_elements_at_0_K_eV": {"Mg": -0.82}, "in_equilibrium_with": ["the phases into which the crystal would decompose, in its place", "elemental Sb", "solid Mg₃Sb₂ from the Materials Project"]}}, "ground_state": {"method": "r²SCAN+rVV10", "program": "our DFT code", "energy_above_hull_meV_per_atom": 22, "magnetic_order": "none"}, "notes_on_the_results": {"notes": ["Aligned by the mean electrostatic potential, HSE06's valence-band top lies 0.16 eV below r²SCAN+rVV10's, and its conduction-band bottom 0.08 eV above r²SCAN+rVV10's, whose gap is 0.78 eV with the supercell's settings. These values leave out spin–orbit coupling, which narrows the ground state's gap by 0.18 eV. Unless it is said below, a deep level stays put while those edges move, so its depth changes by that edge's shift.", "The level (0/−2) takes more than one electron at once (negative U), and there the charge −1 lies 0.26 eV higher by a hydrogen-like estimate. No positive state was found to be stable in the gap (though the crossing (+1/0) lies only 0.04 eV inside the valence band).", "At a charge of −2, its 4 nearest Sb (at first 2.81 Å away) move about 0.4 Å inwards. At a charge of 0, one Sb atom nearby moves 2.5 Å, into the empty site, and then has 3 Sb at 2.92 Å.", "At a charge of +2 it or the atoms near it can rearrange, but the best such structure that was found misses being stable by 0.26 eV where it comes nearest: one Sb atom nearby moves 2.5 Å, into the empty site, and then has 3 Sb at 2.88 to 2.93 Å.", "These energies put the crystal 22 meV per atom above its competing phases of other formulas, which is within the functional's error, so it is taken as level with them, which narrows the chemical potentials' range or fixes them.", "At a charge of +1, where it isn't stable, the last carriers may be the band's own, which only so small a cell holds near the defect. At a charge of 0 it has in effect become Sb on Mg's site beside a vacancy of Sb. No barrier to that change was calculated, so a plain vacancy may persist, with other levels. Only the nearest neighbours are listed, so longer bonds may be left out."]}, "run_times": {"this_property": ["Our DFT code, r²SCAN single point, 2 runs (8 atoms): 6 s (32 k-points) and 10 s (147 k-points) on 4 vCPUs.", "Our DFT code, r²SCAN single point with band energies, 3 runs (8 atoms, 75 k-points): from 5 s (bands at 4 k-points) to 23 s (bands at 61 k-points) on 4 vCPUs, summing to 37 s.", "Our DFT code, HSE06 single point with band energies (8 atoms, 75 k-points, bands at 2 k-points): 45 s on 16 vCPUs (AMD EPYC).", "Our DFT code, r²SCAN DFPT Γ-point phonons, permittivity and Born charges with their ground state (8 atoms, 75 k-points, further k-points of its own for the field's response): 1.9 min on 4 vCPUs (AMD EPYC 9R45).", "pydefect, finite-size charge corrections, 18 runs: 2 to 3 s each on 4 vCPUs (AMD EPYC), summing to 40 s.", "Its runs, timed or not, include those on the perfect crystal, and any on an element, but not those behind its hull of competing phases."]}}